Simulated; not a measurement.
{"formula": "Gd3N2S", "space_group": "P-3m1", "property": "plasma frequency and Fermi velocity", "method": {"name": "r²SCAN", "program": "The DFT code and BoltzTraP2 26.3.1", "known_error": "In our tests on 28 metals, its plasma frequencies missed the measured ones by 13% in the median and were mostly too high, most of all in the magnets Fe and FeSn, at 1.7 and 2.6 times the measured."}, "notes": ["BoltzTraP2 interpolated the bands from 202 irreducible k-points. The sums over the Fermi surface are at 300 K, without spin–orbit coupling. The plasma frequency is Drude's, unscreened. All electrons are taken to have one mean free path λ, which isn't calculated. Correlations that make electrons heavier are left out.", "These are the figures of the magnetic order that is given, and can change much with that order.", "The remaining notes are on the crystal's structure and ground state.", "r²SCAN can choose the wrong magnetic order in a metal."], "caution": "The crystal's structure or ground state is in some doubt; see the notes after the results.", "structure": {"cell": {"a": 3.614, "c": 9.218}, "sites": [["Gd", "1a", 0, 0, 0], ["Gd", "2d", "1/3", "2/3", 0.2965], ["N", "2d", "1/3", "2/3", 0.8402], ["S", "1b", 0, 0, 0.5]], "relaxed_in": "r²SCAN", "starting_structure": "a calculated one from the Open Quantum Materials Database"}, "values": {"plasma_frequency_eV": 3.75, "rms_fermi_velocity_1e5_m_per_s": 7.03, "resistivity_times_mean_free_path_1e-16_ohm_m2": 24.9, "lowest_plasma_frequency_eV": 1.76, "highest_plasma_frequency_eV": 4.42, "resistivity_times_mean_free_path_along_best_axis_1e-16_ohm_m2": 18.1, "resistivity_times_mean_free_path_along_worst_axis_1e-16_ohm_m2": 103, "spin_polarisation_of_current_percent": 12}, "ground_state": {"method": "r²SCAN", "program": "dft", "energy_above_hull_meV_per_atom": 0, "magnetic_order": "ferrimagnetic", "kind_of_order_is_decided_in_this_method": false}, "notes_on_the_results": {"notes": ["The plasma frequency is 4.42 eV in the ab plane and 1.76 along c, with a root mean square of 3.75.", "The resistivity times λ is 18.1 × 10⁻¹⁶ Ω m² in the ab plane and 103 along c, with a harmonic mean of 24.9.", "The mean plasma frequency is 2.81 eV for the majority spin and 2.48 eV for the minority spin, which add in squares. In these sums the two spins have 0.09 and 0.10 states per eV and atom, with root-mean-square velocities of 7.58 and 6.47 × 10⁵ m/s. With one relaxation time, the current's spin polarisation is 12%, in favour of the majority spin.", "The remaining notes are on the crystal's structure and ground state.", "The magnetic order is undecided, since the lowest states are too close to rank with confidence."]}, "run_times": {"this_property": ["r²SCAN single point with band energies, 3 runs (6 atoms, 900 k-points, spin-polarised): from 28 s (bands at 91 k-points) to 35 s (bands at 320 k-points) on 16 vCPUs (Intel Xeon), summing to 92 s.", "BoltzTraP2, band interpolation and Boltzmann transport, 2 runs (6 atoms, 4 bands): 7 s (91 irreducible k-points) and 7 s (202 irreducible k-points) on 4 vCPUs (AMD EPYC).", "Together these used 25 vCPU-minutes."]}}